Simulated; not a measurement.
{"formula": "KHgTlTe", "space_group": "F-43m", "property": "refractive index and optical absorption", "method": {"name": "r²SCAN with spin–orbit coupling, by independent particles, with the shift that would give HSE06's gap without the coupling, and without excitons, local fields or phonons", "program": "dft", "known_error": "In our tests it missed 15 measured gaps of compounds of Tl, Pb or Bi by 0.4 eV on average, mostly too low, and eight refractive indices were 4% too high."}, "notes": ["Each transition is smeared by 0.1 eV, which limits how well an onset is placed.", "The remaining notes are on the crystal's structure and ground state.", "The gap in r²SCAN+rVV10 is typically 20 to 30% too narrow, by our tests.", "With spin–orbit coupling a gap in r²SCAN+rVV10 is usually too narrow, so it needn't be nearer the real one than the gap without."], "caution": "Some of these results are doubtful; see the notes after them.", "structure": {"cell": {"a": 8.055}, "sites": [["K", "4a", 0, 0, 0], ["Hg", "4c", 0.25, 0.25, 0.25], ["Tl", "4b", 0.5, 0.5, 0.5], ["Te", "4d", 0.75, 0.75, 0.75]], "relaxed_in": "r²SCAN+rVV10", "starting_structure": "a calculated one from the Alexandria database"}, "values": {"refractive_index_at_long_wavelengths": 3.46, "electronic_permittivity": 12.0, "refractive_index_at_589_nm": 4.21, "abbe_number": null, "onset_of_direct_absorption_at_1_per_μm_eV": 1.12, "onset_above_band_gap_eV": 0.01, "onset_of_direct_absorption_at_10_per_μm_eV": 1.63, "direct_absorption_at_589_nm_per_μm": 31, "efficiency_of_an_ideal_solar_cell_0.5_μm_thick_by_direct_absorption_percent": 32.2}, "ground_state": {"method": "r²SCAN+rVV10", "program": "dft", "energy_above_hull_meV_per_atom": 33, "magnetic_order": "none"}, "notes_on_the_results": {"notes": ["Every transition is moved up by 0.17 eV, which without the coupling would make the least direct gap 1.64 eV, as in HSE06. The coupling narrows r²SCAN's least direct gap by 0.54 eV, to 0.94 eV, which the shift makes 1.11 eV. It narrows r²SCAN's band gap by 0.54 eV, and the same change turns the 1.64 eV in HSE06 into 1.11 eV.", "Up to 8 eV, the mean ε₂, smoothed by 0.1 eV, has peaks of 23 at 2.6 eV and 7.1 at 5.1 eV.", "Light of 589 nm lies above the direct gap, so the index there is the real part of a complex one, which we haven't tested and which can change fast with the wavelength. The index doesn't rise from 656 nm to 486, where it is 4.42 and 4.39, so it has no Abbe number.", "Sunlight (AM1.5G) offers 44.1 mA/cm² above the band gap of 1.11 eV, of which a film 500 nm thick on a mirror, with no reflection at its front, absorbs 43.0. With only the radiative loss of a perfect absorber with that gap, a film's efficiency would be 32.2%.", "Without the coupling, by the same functional and shift, absorption would reach 1 per μm at 1.64 eV, which is at its band gap of 1.64 eV; at 589 nm the absorption would be 20 per μm and the index 4.52; a film's efficiency would be 29.9%."]}, "run_times": {"this_property": ["r²SCAN single point, 2 runs (4 atoms): 3 s (4×4×4 k-mesh) and 6 s (7×7×7 k-mesh) on 4 vCPUs (Intel Xeon).", "r²SCAN single point with band energies, 2 runs (4 atoms, 4×4×4 k-mesh): 5 s (bands at 38 k-points) and 13 s (bands at 33 k-points) on 4 vCPUs (Intel Xeon).", "HSE06 single point with band energies (4 atoms, 5×5×5 k-mesh, bands at 5 k-points): 14 s on 16 vCPUs (Intel Xeon).", "r²SCAN+SOC single point with band energies (4 atoms, 4×4×4 k-mesh, with a search for the band edges over many further k-points): 8 s on 16 vCPUs (Intel Xeon).", "r²SCAN+SOC single point with independent-particle optics (4 atoms, 6×6×6 k-mesh, 30×30×30 k-mesh for the optics, 106 bands): 4.5 min on 16 vCPUs (Intel Xeon).", "r²SCAN single point with independent-particle optics (4 atoms, 6×6×6 k-mesh, 30×30×30 k-mesh for the optics, 53 bands): 57 s on 16 vCPUs (Intel Xeon).", "r²SCAN single point with independent-particle optics (4 atoms, 5×5×5 k-mesh, 53 bands, k·p interpolation between the k-points): 15 s on 4 vCPUs (Intel Xeon).", "Together these used 96 vCPU-minutes."]}}